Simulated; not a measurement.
{"title": "Mg dissolved in CuAl₂", "series": ["Guests in CuAl₂, on the Al site", "Guests in CuAl₂, on the Cu site", "Mg in intermetallic compounds, on a host atom's site"], "method": "Plane-wave PAW DFT in our DFT code, in a neutral periodic cell of the ideal crystal, of fixed size, at 0 K, with no zero-point energy or spin–orbit coupling. The learned potential PET-MAD-S 1.6 proposed starting structures, and gives none of the values. r²SCAN relaxed them with quicker settings: a 2×2×2 k-mesh, a smearing of 0.2 eV, coarser grids, larger cores for a host's late metals, and plane waves that fade out around 390 eV. r²SCAN's energies are single points at those structures, on a 6×6×5 mesh (interpolated from a coarser one) with that cutoff at 450 eV and a search for lower electronic and magnetic states, and are extrapolated from a smearing of 0.1 eV to none. PBEsol, RPBE and optB86b-vdW gave single points on the coarse mesh, with spin only where r²SCAN has moments and with those structures stretched to each one's own lattice, and take r²SCAN's correction for the mesh.", "definitions": "A solution energy is that of putting one guest atom in the crystal, and is positive where that costs energy. The guest comes from hexagonal close-packed Mg. A removed host atom goes to a reservoir at either of two limits. Each is where the host meets that pure element (face-centred cubic Cu; face-centred cubic Al) or, if that comes first, where the other element's vacancies cost nothing. Each method has its own limits, which are named as in r²SCAN. These are outer bounds, which ignore antisites, the host's other compounds and any that the guest would form. A relaxation volume is by how much the defect would swell the crystal at a fixed shape (which the bulk modulus also assumes), from the cell's pressure. The strain energy is roughly what that swelling would take off the solution energy, and hasn't been taken off. A route's highest saddle includes the making of any vacancy, and so is its activation energy in equilibrium, along its easiest direction. Routes and sites that aren't listed aren't compared, and may be lower.", "known_errors": "These solution energies haven't been checked against measurements. In compounds, activation energies were on average 51% off the measured ones, and 9 of 10 were too high. That misses our mark for the values. In tests, a final mesh 1.6 times as dense moved 9 solution energies by 0.03 eV on average (0.9% of their size, and 0.06 eV at most). Cells of twice the size moved 15 solution energies by 0.05 eV on average (1.4% of their size, and 0.19 eV at most). VASP in our DFT code's place moved 9 solution energies by 0.01 eV on average (0.3% of their size, and 0.03 eV at most).", "doubts": ["Some of these results are doubtful; see the notes after them."], "host": {"name": "CuAl₂", "structure": "the θ phase", "space_group": "I4/mcm (140)", "r²SCAN lattice constants, Å": [6.001, 6.001, 4.801], "r²SCAN bulk modulus, GPa": 114, "supercell": "96 sites, at least 12 Å from their images", "formation energy, eV per atom": {"r²SCAN": -0.16, "PBEsol": -0.17, "RPBE": -0.15, "optB86b-vdW": -0.16}, "r²SCAN mean Bader charges, e": {"Cu": -2.1, "Al": 1.06}, "r²SCAN chemical potentials, in eV from the pure elements'": {"Cu-rich": {"Cu": 0.0, "Al": -0.24}, "Al-rich": {"Cu": -0.48, "Al": 0.0}}}, "sites": {"on the Cu site": {"solution energy, eV": {"against pure Cu": {"r²SCAN": 1.76, "PBEsol": 1.67, "RPBE": 1.48, "optB86b-vdW": 1.48}, "Cu-rich": {"r²SCAN": 1.76, "PBEsol": 1.67, "RPBE": 1.48, "optB86b-vdW": 1.48}, "Al-rich": {"r²SCAN": 1.28, "PBEsol": 1.14, "RPBE": 1.02, "optB86b-vdW": 1.0}}, "agreement": "r²SCAN, PBEsol, RPBE and optB86b-vdW put its value against pure Cu from 1.48 to 1.76 eV, a spread of 16% of r²SCAN's value.", "in r²SCAN": {"guest's nearest atoms' distances, Å": {"Cu": [2.41, 2.41], "Al": [2.71, 2.71, 2.71, 2.71, 2.71, 2.71, 2.71, 2.71]}, "guest's Bader charge, e": 1.51, "guest's Bader volume, Å³": 5.3, "guest's moment, μB": 0.0, "relaxation volume, Å³": 12.4, "those distances in the perfect crystal, Å": {"Cu": [2.4, 2.4], "Al": [2.56, 2.56, 2.56, 2.56, 2.56, 2.56, 2.56, 2.56]}, "guest's distance from the site, Å": 0.0, "largest move of a host atom, Å": 0.16, "strain energy of the fixed cell, eV": 0.04, "atoms around the guest (x y z from it, Å)": "Cu 0.00 0.00 2.41; Cu 0.00 0.00 -2.41; Al 2.17 -0.99 -1.29; Al 0.99 -2.17 1.29; Al -0.99 2.17 1.29; Al -2.17 0.99 -1.29; Al -1.00 -2.16 -1.29; Al -2.17 -1.00 1.29; Al 0.99 2.17 -1.29; Al 2.17 0.99 1.30"}}, "on the Al site": {"solution energy, eV": {"against pure Al": {"r²SCAN": 0.15, "PBEsol": 0.21, "RPBE": 0.16, "optB86b-vdW": 0.15}, "Cu-rich": {"r²SCAN": -0.09, "PBEsol": -0.05, "RPBE": -0.07, "optB86b-vdW": -0.09}, "Al-rich": {"r²SCAN": 0.15, "PBEsol": 0.21, "RPBE": 0.16, "optB86b-vdW": 0.15}}, "agreement": "r²SCAN, PBEsol, RPBE and optB86b-vdW put its value against pure Al from 0.15 to 0.21 eV, a spread of 40% of r²SCAN's value.", "in r²SCAN": {"guest's nearest atoms' distances, Å": {"Cu": [2.63, 2.63, 2.63, 2.63], "Al": [2.85, 2.91, 2.91, 3.04, 3.04, 3.04, 3.04, 3.18, 3.18, 3.24, 3.24]}, "guest's Bader charge, e": 1.58, "guest's Bader volume, Å³": 5.7, "guest's moment, μB": 0.0, "relaxation volume, Å³": 4.1, "those distances in the perfect crystal, Å": {"Cu": [2.56, 2.56, 2.56, 2.56], "Al": [2.7, 2.85, 2.85, 3.07, 3.07, 3.07, 3.07, 3.19, 3.19, 3.19, 3.19]}, "guest's distance from the site, Å": 0.07, "largest move of a host atom, Å": 0.22, "strain energy of the fixed cell, eV": 0.0, "atoms around the guest (x y z from it, Å)": "Cu -0.93 -2.14 1.21; Cu 2.14 0.93 -1.21; Cu 2.14 0.93 1.21; Cu -0.93 -2.14 -1.21; Al -2.02 2.02 0.00; Al 1.15 -1.15 -2.42; Al 1.15 -1.15 2.42; Al 0.05 1.85 -2.41; Al -1.85 -0.05 -2.41; Al -1.85 -0.05 2.41; Al 0.05 1.85 2.41; Al -2.96 -1.16 0.00; Al 1.16 2.96 0.00; Al 1.13 -3.04 0.00; Al 3.04 -1.13 0.00"}}}, "compared": {"Cu-rich": {"lowest of these sites": {"r²SCAN": "Al site", "PBEsol": "Al site", "RPBE": "Al site", "optB86b-vdW": "Al site"}, "each route's highest saddle over the guest on its lowest site, eV": {"by Al vacancies": {"r²SCAN": 1.58, "PBEsol": 1.72, "RPBE": 1.55, "optB86b-vdW": 1.6}}}, "Al-rich": {"lowest of these sites": {"r²SCAN": "Al site", "PBEsol": "Al site", "RPBE": "Al site", "optB86b-vdW": "Al site"}, "each route's highest saddle over the guest on its lowest site, eV": {"by Al vacancies": {"r²SCAN": 1.82, "PBEsol": 1.98, "RPBE": 1.77, "optB86b-vdW": 1.84}}}}, "notes_on_the_results": {"doubts": ["The route by Al vacancies has doubts, which its own record lists."]}, "run_times": ["r²SCAN relaxation of the perfect supercell, in our DFT code (96 atoms): 31 s on 16 vCPUs (AMD EPYC).", "r²SCAN single points at the full cutoff, on the fine mesh with a search for lower electronic states, and on the coarse mesh, in our DFT code, 3 runs (96 atoms): 420 to 1,217 s each on 16 vCPUs (AMD EPYC, Intel Xeon, Intel Xeon 6975P-C).", "single points in PBEsol, RPBE, optB86b-vdW, in our DFT code, 3 runs (96 atoms): 53 to 189 s each on 8 vCPUs (AMD EPYC, AMD EPYC 9755).", "relaxations of a reference crystal or molecule in each functional, in our DFT code, 8 runs (1 to 6 atoms): 5 to 119 s each on 8 vCPUs (AMD EPYC).", "a search for single sites' forms with the learned potential PET-MAD-S 1.6, which only proposes structures, 2 runs (96 atoms): 56 to 59 s each on 4 vCPUs (Intel Xeon).", "r²SCAN relaxations of one site, in our DFT code, 2 runs (96 atoms): 28 to 80 s each on 8 vCPUs (AMD EPYC, Intel Xeon)."]}